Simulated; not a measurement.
{"formula": "InRuO4", "space_group": "P2/c", "property": "dielectric response", "method": {"name": "r²SCAN finite displacements for the vibrations and the Born charges, by forces and Berry phases, and HSE06 perturbation theory for the electronic permittivity, at 0 K, in its magnetic order", "program": "dft", "known_error": "In our tests of this method on magnetic insulators in which HSE06 gave a value, most of them with a U, the electronic permittivity was typically 5% from the measured one (12 crystals, whose mean errors reached 10%), and the static one typically 7% (15, many measured at room temperature, whose mean errors reached 21%), but no tested crystal had a moment on a 4d or 5d metal."}, "notes": ["Perturbation theory here doesn't take r²SCAN with spin, so the electronic permittivity is HSE06's, on the same structure.", "The indices and the reflectance, at normal incidence, hold well below the gap and above the vibrations, and the polarisability is by Clausius and Mossotti's relation. A single permittivity is a mean over directions, and the single index and the reflectance follow from the mean electronic permittivity. The principal indices are listed lowest first, and the birefringence is their spread.", "Tensors have x along a and y in the plane of a and b, and a Born tensor is that of the atom at its site's listed position, with a row for each direction of the field. An element's sites are numbered in the structure's order.", "The listed frequencies are harmonic, at Γ and transverse, with each degenerate set given once. Stability away from Γ wasn't calculated.", "The remaining notes are on the crystal's structure and ground state.", "r²SCAN can choose the wrong magnetic order, or give one to a crystal that really has none."], "caution": "Some of these results are doubtful; see the notes after them.", "values": {"static_permittivity": 19.1, "electronic_permittivity": 6.63, "ionic_permittivity": 12.4, "refractive_index": 2.58, "principal_refractive_indices": [2.449, 2.558, 2.713], "birefringence": 0.263, "reflectance_below_the_gap": 0.194, "electronic_polarisability_Å3_per_formula_unit": 10.9, "static_permittivity_tensor": [[19.1, 0, 2.6], [0, 18.8, 0], [2.6, 0, 19.2]], "electronic_permittivity_tensor": [[6.13, 0, 0.4], [0, 6.54, 0], [0.4, 0, 7.23]], "born_charges_e": [{"site": "In", "mean": 4.36, "tensor": [[4.98, 0, 0.1], [0, 4.25, 0], [0.17, 0, 3.83]]}, {"site": "Ru", "mean": 5.75, "tensor": [[4.48, 0, 0.46], [0, 5.65, 0], [0.36, 0, 7.11]]}, {"site": "O1", "mean": -2.54, "tensor": [[-2.61, -1.38, -0.99], [-1.6, -2.95, -0.89], [-1.0, -0.59, -2.05]]}, {"site": "O2", "mean": -2.52, "tensor": [[-2.12, -0.57, 0.72], [-0.49, -2.0, -0.7], [0.74, -0.96, -3.42]]}], "infrared_active_frequencies_cm-1": [148, 187, 190, 242, 291, 315, 336, 395, 477, 478, 529, 535, 581, 596, 666], "permittivity_that_each_adds": [1.49, 1.92, 1.62, 0.32, 0.07, 0.16, 0.36, 1.82, 0.43, 1.39, 0.38, 1.2, 0.0, 1.14, 0.11], "other_optical_frequencies_cm-1": [125, 139, 145, 206, 228, 260, 297, 306, 343, 372, 434, 451, 477, 507, 595, 629, 662, 761], "highest_polar_longitudinal_frequency_cm-1": 766}, "structure": {"cell": {"a": 4.688, "b": 5.74, "c": 5.197, "beta": 92.83}, "sites": [["In", "2e", 0, 0.1725, 0.25], ["Ru", "2f", 0.5, 0.6535, 0.25], ["O", "4g", 0.2465, 0.1241, 0.6017], ["O", "4g", 0.2838, 0.3986, 0.0581]], "relaxed_in": "r²SCAN", "starting_structure": "a calculated one from the Open Quantum Materials Database"}, "ground_state": {"method": "r²SCAN", "program": "dft", "energy_above_hull_meV_per_atom": 0, "magnetic_order": "antiferromagnetic"}, "notes_on_the_results": {"notes": ["Of the 12.4 that the ions add to the mean permittivity, 1.92 comes from the vibration at 187 cm⁻¹ (kinetic energy 56% In, 22% Ru and 22% O), 1.82 from that at 395 cm⁻¹ (86% O) and 1.62 from that at 190 cm⁻¹ (50% In, 28% O and 22% Ru). The lowest vibration that adds 0.1 or more is at 148 cm⁻¹ (52% O, 35% In and 13% Ru), and adds 1.49. The polar vibrations' mean frequency, weighted by what each adds and taken over inverse squares, is 245 cm⁻¹.", "The lowest optical vibration's kinetic energy is 85% In, and the highest one's 97% O.", "Where the gap without exact exchange is narrow or closed, as it is here, HSE06's electronic permittivity can be far off.", "The structure's symmetry forbids piezoelectricity.", "For comparison, the crystal was relaxed again and calculated wholly in PBEsol, with a U of 3.5 eV on Ru. Its volume there is 0.3% smaller. Its gap on the k-mesh is then 0.93 eV. That gives a mean electronic permittivity of 9.19 and a static one of 21.4, with the lowest vibration at 120 cm⁻¹. That relaxation, and any run in PBEsol with phonons or Berry phases, count in this record's times, but not in its values.", "The remaining notes are on the crystal's structure and ground state.", "Without a U, the gap in r²SCAN of a compound with moments on an open d shell can be several times too narrow.", "The ground state leaves out spin–orbit coupling, which is strong on Ru, and can change or remove the moments, and with them the order and any gap."]}, "run_times": {"this_property": ["r²SCAN finite-difference Γ-point phonons with their ground state (12 atoms, 160 k-points, spin-polarised): 5.9 min on 16 vCPUs (Intel Xeon).", "r²SCAN single point with Berry-phase polarisation, 19 runs (12 atoms, 392 k-points, spin-polarised): 14 to 53 s each on 16 vCPUs, summing to 9.7 min.", "HSE06 single point (12 atoms, 60 k-points, spin-polarised): 68 s on 16 vCPUs (Intel Xeon).", "HSE06 DFPT permittivity and Born charges with their ground state (12 atoms, 60 k-points, further k-points of its own for the field's response, spin-polarised): 3.0 min on 32 vCPUs (AMD EPYC).", "PBEsol+U single point, 3 runs (12 atoms, spin-polarised): from 13 s (72 k-points) to 36 s (288 k-points) on 4 vCPUs (AMD EPYC), summing to 81 s.", "PBEsol+U relaxation (12 atoms, 150 k-points, spin-polarised, 7 steps): 16 s on 16 vCPUs (AMD EPYC).", "PBEsol+U single point with band energies, 3 runs (12 atoms, 280 k-points, spin-polarised): from 13 s (bands at 40 k-points) to 27 s (bands at 261 k-points) on 16 vCPUs (AMD EPYC), summing to 55 s.", "PBEsol+U DFPT Γ-point phonons, permittivity and Born charges with their ground state (12 atoms, 160 k-points, further k-points of its own for the field's response, spin-polarised): 82 s on 16 vCPUs (Intel Xeon).", "Together these used 6.8 vCPU-hours."]}}